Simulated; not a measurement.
{"formula": "Nb3Au", "space_group": "Pm-3n", "property": "relaxed structure and ground state", "method": {"name": "vdW-DF-cx", "program": "VASP 6.6.1", "in_general": "The crystal is relaxed with density functional theory in VASP, a plane-wave PAW code, using vdW-DF-cx, a nonlocal van der Waals functional, with spin. DFT starts from a learned potential's guess (PET-MAD or PET-OMat) where that lies near the starting structure, and from the starting structure too where the guess goes far. A few collinear magnetic orders are tried wherever a moment survives, and the relaxation keeps the starting symmetry unless such an order lowers it. All this is at 0 K, for perfectly ordered crystals, without zero-point energy, spin–orbit coupling or a Hubbard U. VASP gives the energies, forces and stresses, and our own optimiser moves the atoms and the cell, with the stress corrected for the finite cutoff."}, "values": {"volume_Å3_per_atom": 17.41, "density_g_per_cm3": 11.34, "formation_energy_eV_per_atom": -0.121, "band_gap_eV": 0.0, "magnetic_order": "none"}, "structure": {"cell": {"a": 5.184}, "sites": [["Nb", "6c", 0.25, 0, 0.5], ["Au", "2a", 0, 0, 0]], "relaxed_in": "vdW-DF-cx", "starting_structure": "a measured one from the Crystallography Open Database", "before_relaxation": {"space_group": "Pm-3n", "cell": {"a": 5.208}, "sites": [["Nb", "6c", 0.25, 0, 0.5], ["Au", "2a", 0, 0, 0]]}}, "measured": ["Measured at an unlisted temperature: a = 5.208 Å (Flükiger et al., Physics Letters A, 1969; COD 1510254). The relaxed volume is 1.4% smaller."], "notes_on_the_results": {"notes": ["Relaxed Nb₃Au: space group Pm-3n, 8 atoms in the primitive cell, 17.41 Å³ per atom, 11.34 g/cm³", "Neighbours: Nb has 10 Nb (2 at 2.59 and 8 at 3.17 Å) and 4 Au at 2.90 Å. Au has 12 Nb at 2.90 Å [icosahedron].", "Formation energy: −0.121 eV per atom, from bcc Nb (space group Im-3m) and fcc Au (space group Fm-3m).", "Magnetism: no moments. No lower state came from starting with parallel or opposed spins.", "Band gap (vdW-DF-cx): none, so it is a metal. The density of states at the Fermi level, averaged over about 0.1 eV, is 1.65 per eV per atom."]}, "run_times": {"this_calculation": ["VASP, vdW-DF-cx single point, 6 runs (8 atoms): from 42 s (256 k-points, light settings) to 2.1 min (256 k-points, spin-polarised, light settings) on 16 vCPUs, summing to 6.8 min.", "VASP, vdW-DF-cx single point, 3 runs (16 atoms, 128 k-points, spin-polarised, light settings): 3.6 to 5.9 min each on 32 vCPUs (AMD EPYC), summing to 14 min.", "The learned potential PET-OMat, finite-difference Hessian to precondition DFT's relaxation (8 atoms): 10 s on 4 vCPUs (AMD EPYC).", "VASP, vdW-DF-cx relaxation (8 atoms, 128 k-points, 4 steps): 3.0 min on 16 vCPUs (AMD EPYC).", "VASP, vdW-DF-cx single point with band energies (8 atoms, 500 k-points, bands at 48 k-points): 1.8 min on 16 vCPUs (AMD EPYC).", "Together these used 10 vCPU-hours."]}}